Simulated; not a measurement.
{"formula": "AgZr2Se4", "space_group": "Fd-3m", "property": "Bader charges", "method": {"name": "r²SCAN+rVV10, with Bader's analysis of the density", "program": "our DFT code", "known_error": "In our tests on over 100 crystals, our DFT code's and VASP's mean charges of an element differed by 0.01 e in the median, and by about 0.3 e at most, in perchlorates, where our DFT code's match a calculation with all the electrons."}, "notes": ["A Bader charge is not an oxidation state: in a salt it's usually smaller, and in an alloy it also counts how the atoms share the space.", "Our own script averages the atoms' charges, and gives any maximum of the density on a bond between two like atoms of a non-metal or metalloid to those atoms.", "Electrons between the atoms, as in an electride, count as an atom's unless the density has a maximum there."], "structure": {"origin_choice": 2, "cell": {"a": 11.163}, "sites": [["Ag", "8a", 0.125, 0.125, 0.125], ["Zr", "16d", 0.5, 0.5, 0.5], ["Se", "32e", 0.2575, 0.2575, 0.2575]], "relaxed_in": "r²SCAN+rVV10", "starting_structure": "a calculated one from the Alexandria database"}, "values": {"mean_charges_e": {"Ag": 0.37, "Zr": 1.95, "Se": -1.07}, "mean_basin_volumes_Å3": {"Ag": 22.8, "Zr": 14.1, "Se": 30.7}}, "ground_state": {"method": "r²SCAN+rVV10", "program": "our DFT code", "energy_above_hull_meV_per_atom": 97, "magnetic_order": "none"}, "run_times": {"this_property": ["Our DFT code, r²SCAN+rVV10 single point with Bader charges (14 atoms, 7×7×7 k-mesh): 24 s on 4 vCPUs (AMD EPYC)."]}}